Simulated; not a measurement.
{"formula": "In2UBr4Cl2", "space_group": "C2/m", "property": "band gap", "method": {"name": "HSE06, without phonons or spin–orbit coupling", "program": "dft", "known_error": "We have no test on such magnets, and in our tests on four magnetic dioxides of actinides HSE06 missed the measured gap by 0.3 eV on average."}, "notes": ["The least direct gap is taken within one spin.", "Spin–orbit coupling, which is left out, splits the 5f bands of uranium, and may change this gap markedly.", "Coordinates of k are in the reciprocal axes of the conventional cell.", "The remaining notes are on the crystal's structure and ground state.", "The ground state's moments on uranium are the spins alone, without the orbital moments that spin–orbit coupling brings. The real moments on uranium, and their order, may be quite different, or they may vanish.", "r²SCAN+U can choose the wrong magnetic order, or give one to a crystal that really has none."], "caution": "The crystal's structure or ground state is in some doubt; see the notes after the results.", "structure": {"cell": {"a": 12.882, "b": 7.694, "c": 6.551, "beta": 99.12}, "sites": [["In", "4i", 0.2994, 0, 0.7582], ["U", "2a", 0, 0, 0], ["Br", "8j", 0.1115, 0.252, 0.8111], ["Cl", "4i", 0.1492, 0, 0.3153]], "relaxed_in": "r²SCAN+U (U = 1 eV on uranium)", "starting_structure": "a calculated one from the Alexandria database"}, "values": {"band_gap_eV": 2.84, "gap_type": "indirect", "valence_top_at": "zone-boundary point k = (0.5, 0.5, −0.5)", "conduction_bottom_at": "Γ", "least_direct_gap_eV": 2.88, "least_direct_gap_at": "zone-boundary point k = (0.5, 0.5, −0.5)", "band_gap_with_spin_orbit_eV": null, "sizes_of_the_largest_moments_within_atomic_spheres_μB": {"U": 1.87}}, "ground_state": {"method": "r²SCAN+U", "program": "dft", "energy_above_hull_meV_per_atom": 76, "band_gap_eV": 1.71, "band_gap_with_spin_orbit_eV": 1.45, "magnetic_order": "ferromagnetic", "kind_of_order_is_decided_in_this_method": false}, "notes_on_the_results": {"notes": ["Both edges belong to the majority spin.", "HSE06 with spin–orbit coupling isn't set up here for magnets. The change that the coupling makes in r²SCAN+U would leave a gap of 2.58 eV, but what it does to this partly filled shell there needn't hold in HSE06.", "The remaining notes are on the crystal's structure and ground state.", "The magnetic order is undecided, since the lowest states are too close to rank with confidence.", "The gap depends on the order: in r²SCAN+U and on the same k-points, another state, with opposed spins and no net moment, has a gap that is 0.09 eV wider."]}, "run_times": {"this_property": ["HSE06 single point with band energies, 2 runs (9 atoms, 36 k-points, bands at 3 k-points, spin-polarised): 8.1 to 75 min each on 16 vCPUs (Intel Xeon).", "PBEsol+U single point, 2 runs (9 atoms, 9 k-points, spin-polarised): 11 to 20 s each on 4 vCPUs (Intel Xeon).", "PBEsol+U search for the lowest filling of the orbitals (9 atoms, 9 k-points, spin-polarised, light settings): 1.8 min on 4 vCPUs (Intel Xeon).", "Together these used 22 vCPU-hours."]}}